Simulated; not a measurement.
{"formula": "YCu11Al", "space_group": "C2/m", "property": "optical response and colour of a metal", "method": {"name": "r²SCAN", "program": "dft", "known_error": "In our tests on 21 metals, its reflectance near 633 nm missed the measured one by 4 percentage points in the median, but by 19 to 28 in copper, TiN and AuAl₂, and in an earlier test by 38 in VN."}, "notes": ["The spectrum is that of independent particles, without local fields or spin–orbit coupling. The free electrons' damping isn't calculated, but taken as 0.1 eV. The transitions between bands are smeared by 0.1 eV, and their lifetimes, which would smooth peaks and dips, are left out.", "A reflectance is a flat surface's at normal incidence, and the colour is that of its mirror reflection in daylight. They and ε are means over polarisations. The film is free-standing and has that mean ε, and the sunlight is AM1.5G. The sphere is far smaller than the wavelength, and a value for a range is a mean over photon energy.", "r²SCAN puts the filled d bands of Cu too high, so any transitions from them begin too low, in a true metal by some tenths of an eV.", "The lowest plasmon is taken as the first energy at which ε₁ rises through zero with an ε₂ under 2, or under 5 if that zero is sharp. The strongest peak of energy loss can lie far higher. Over 8 eV ε₁ often grazes zero, so the plasmon can be many eV wide, and another zero could have counted. Its energy hasn't been tested against measurement."], "structure": {"cell": {"a": 4.792, "b": 11.793, "c": 6.49, "beta": 111.46}, "sites": [["Y", "2a", 0, 0, 0], ["Cu", "2c", 0, 0, 0.5], ["Cu", "4e", 0.25, 0.25, 0], ["Cu", "8j", 0.1097, 0.3879, 0.2218], ["Cu", "8j", 0.1722, 0.1793, 0.3526], ["Al", "2d", 0, 0.5, 0.5]], "relaxed_in": "r²SCAN", "starting_structure": "a calculated one from the Alexandria database"}, "values": {"unscreened_plasma_energy_of_free_electrons_eV": 5.18, "least_unscreened_plasma_energy_over_polarisations_eV": 4.44, "polarisation_of_plasmon_and_onset": "in the direction in which the crystal conducts best", "lowest_plasmon_eV": 12.44, "interband_onset_eV": null, "reflectance_percent": {"450 nm": 59, "550 nm": 62, "633 nm": 73, "650 nm": 74}, "permittivity_at_633_nm": {"ε1": -13, "ε2": 12}, "interband_ε2": {"0.5 eV": 131, "0.75 eV": 78, "1 eV": 47, "1.25 eV": 33, "1.5 eV": 21, "2 eV": 12, "3 eV": 10, "5 eV": 4.9}, "plasmonic_quality_−ε1/ε2_at_633_nm": 1.0, "colour_CIELAB": {"L*": 84, "a*": 5, "b*": 4, "C*": 6}, "sunlight_absorbed_by_an_opaque_piece_percent": 26, "daylight_through_a_10_nm_film_percent": 31, "width_of_hyperbolic_range_eV": 0.0, "absorption_of_a_small_sphere_in_water_um2_per_um3": {"400 to 700 nm": 19, "700 to 1350 nm": 2.7}, "mean_interband_ε2_from_800_to_2500_nm": 56}, "ground_state": {"method": "r²SCAN", "program": "dft", "energy_above_hull_meV_per_atom": 20, "magnetic_order": "none"}, "notes_on_the_results": {"notes": ["The free electrons' plasma energy is 5.18 eV (5.5 along b, 5.5 at 6° from c and 4.4 nearly perpendicular to the bc plane). The plasmon is given for light polarised in the direction in which the crystal conducts best. That polarisation's ε₁ first rises through zero at 7.57 eV, but with an ε₂ of 2.7 that is too damped to count as a plasmon. With such a loss a zero counts only if its width is under a fifth of its energy, and this one's width is 6.38 eV. The lowest zero that is sharp, or has little loss, is the plasmon at 12.44 eV.", "For light polarised in the direction in which the crystal conducts best, the ε₂ of the transitions between bands is already over 1 at 0.3 eV, the lowest energy that is looked at, so no onset is given. A clear window, in which it stays under 1 just above the plasmon, is looked for only where the plasmon lies under 5 eV.", "At 633 nm, depending on the polarisation, the reflectance runs from 68 to 77%, a contrast of 9 points.", "The absorption of a small sphere of it in water has no strong, clear peak between 0.5 and 5 eV, but rises to 89 μm² per μm³ by 5 eV. The sphere's plasmon needs ε₁ near −3.5 and a small ε₂.", "From 7.57 eV to 8 eV, the highest that is looked at, ε₁ is negative for one polarisation and positive for another. But to count as hyperbolic it has to be larger in size than ε₂ in both, and no such range is 0.05 eV wide. Within that stretch it comes nearest at 7.96 eV, where ε is −0.27 + 2.3i along a and 0.27 + 3.0i along b."]}, "run_times": {"this_property": ["r²SCAN single point with independent-particle optics (13 atoms, 375 k-points, 173 bands, k·p interpolation between the k-points): 79 s on 16 vCPUs (AMD EPYC)."]}}